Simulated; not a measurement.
{"formula": "InHS", "space_group": "C2/m", "property": "effective masses", "method": {"name": "r²SCAN+rVV10 without spin–orbit coupling or phonons, as the bare bands' conductivity masses, averaged over each edge's carriers at 300 K", "program": "The DFT code and BoltzTraP2 26.3.1", "known_error": "In our tests against HSE06 with spin–orbit coupling, r²SCAN's mean masses were 8% off for the electrons of 12 semiconductors and 13% off for the holes of nine, which were mostly too light."}, "notes": ["The layers lie in the ab plane.", "A carrier's mass is the harmonic mean over directions.", "The distance to the next band is the least at one k-point, among the states within 0.1 eV of the edge.", "The remaining notes are on the crystal's structure and ground state.", "The gap in r²SCAN+rVV10 is typically 20 to 30% too narrow, by our tests."], "values": {"electron_mass_mₑ": 0.35, "electron_masses_by_direction_mₑ": {"along a": 0.26, "along b": 0.26, "along c": 1.1}, "electron_mass_within_layers_mₑ": 0.26, "electron_density_of_states_mass_mₑ": 0.39, "effective_density_of_conduction_states_at_300_K_per_cm3": 6.2e+18, "conduction_bottom_at": "Γ", "distance_to_the_next_conduction_band_eV": 1.53, "hole_mass_mₑ": 2.7, "hole_masses_by_direction_mₑ": {"at 6° from the normal to the ab plane": 1.3, "at 6° from a": 5.4, "along b": 5.8}, "hole_mass_within_layers_mₑ": 5.5, "hole_density_of_states_mass_mₑ": 5.1, "effective_density_of_valence_states_at_300_K_per_cm3": 2.9e+20, "valence_top_at": "Γ", "distance_to_the_next_valence_band_eV": 0.86}, "structure": {"cell": {"a": 6.697, "b": 3.865, "c": 10.391, "beta": 90.94}, "sites": [["In", "4i", 0.0032, 0, 0.1342], ["H", "4i", 0.0551, 0, 0.5053], ["S", "4i", 0.3271, 0, 0.7528]], "relaxed_in": "r²SCAN+rVV10", "starting_structure": "a calculated one from the Open Quantum Materials Database"}, "ground_state": {"method": "r²SCAN+rVV10", "program": "dft", "energy_above_hull_meV_per_atom": 26, "magnetic_order": "none"}, "notes_on_the_results": {"notes": ["The remaining notes are on the crystal's structure and ground state.", "The crystal's relaxation began in space group P-1 with 6 atoms in the primitive cell, and ended within 0.03 Å of the higher symmetry of space group C2/m."]}, "run_times": {"this_property": ["r²SCAN+rVV10 single point with band energies, 5 runs (6 atoms, 72 k-points): from 8 s (bands at 199 k-points) to 15 s (bands at 320 k-points) on 16 vCPUs (Intel Xeon), summing to 50 s.", "r²SCAN+rVV10 single point with band energies (6 atoms, 72 k-points, bands at 1 k-point): 6 s on 4 vCPUs (Intel Xeon).", "BoltzTraP2, band interpolation and Boltzmann transport (6 atoms, 2 bands, 724 irreducible k-points): 14 s on 4 vCPUs (AMD EPYC).", "Together these used 15 vCPU-minutes."]}}